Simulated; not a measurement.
{"formula": "CuScGeSe3", "space_group": "Cmcm", "property": "relaxed structure and formation energy", "method": {"name": "r²SCAN", "program": "dft", "known_error": "On layered and molecular crystals in our tests, it missed measured formation enthalpies by 0.09 eV per atom on average, and without dispersion forces made volumes 4% too large. Its competing phases and elements may have used any of our builds. Put on one zero, their energies agreed within 0.13 meV per atom in nine of ten, but about one magnetic run in fifty ended in another state."}, "notes": ["The hull is built from a list of measured and predicted phases of these elements, in the same method. Most of those were relaxed by a learned potential and then loosely by DFT, which in a few left the potential's cell as it was.", "In our tests the cohesive energies of 22 transition metals missed by 0.4 eV per atom on average, and a compound carries its elements' errors in proportion.", "A label such as Se1 counts that element's sites, in the structure's order.", "Our list of phases has no other structure of this formula, so none was compared.", "r²SCAN puts Cu's and Ag's filled d levels too high, so such a compound's gap is typically 0.6 to 1.1 eV too narrow, and can close."], "caution": "Some of these results are doubtful; see the notes after them.", "structure": {"cell": {"a": 3.781, "b": 13.653, "c": 10.18}, "sites": [["Cu", "4c", 0, 0.4621, 0.25], ["Sc", "4a", 0, 0, 0], ["Ge", "4c", 0, 0.8138, 0.25], ["Se", "4c", 0, 0.0737, 0.25], ["Se", "8f", 0, 0.361, 0.0542]], "relaxed_in": "r²SCAN", "before_relaxation": {"source": "a calculated one from the Open Quantum Materials Database", "space_group": "Cmcm", "cell": {"a": 3.812, "b": 13.002, "c": 10.087}, "sites": [["Cu", "4c", 0, 0.4712, 0.25], ["Sc", "4a", 0, 0, 0], ["Ge", "4c", 0, 0.7756, 0.25], ["Se", "4c", 0, 0.0904, 0.25], ["Se", "8f", 0, 0.3559, 0.0614]]}}, "values": {"formation_energy_eV_per_atom": -0.834, "energy_above_hull_meV_per_atom": 140, "cohesive_energy_eV_per_atom": 4.06, "band_gap_eV": 0.21, "gap_is_direct": false, "least_direct_gap_eV": 0.36, "density_g_per_cm3": 5.28, "volume_Å3_per_atom": 21.9, "magnetic_order": "none", "dimensions_of_bonding": 2, "is_polar": false, "nearest_neighbours_Å": {"Cu–Se": 2.42, "Sc–Se": 2.74, "Cu–Ge": 2.77}, "neighbours": {"Cu": "4 Se (2 at 2.42 and 2 at 2.43 Å), 2 Ge at 2.77 Å and 4 Sc at 3.21 Å [CuSe₄ tetrahedron, angles 102 to 111°]", "Sc": "6 Se at 2.74 Å and 4 Cu at 3.21 Å [ScSe₆ octahedron, angles 86 to 94°]", "Ge": "2 Cu at 2.77 Å and 4 Se at 2.82 Å [GeSe₄, all to one side, with angles of 84, 90 and 154°]", "Se1": "2 Cu at 2.43 Å (102° apart) and 2 Sc at 2.74 Å", "Se2": "1 Cu at 2.42 Å, 2 Sc at 2.74 Å and 2 Ge at 2.82 Å"}, "shortest_distances_of_other_pairs_Å": {"Sc–Ge": 3.6, "Cu–Cu": 3.78, "Sc–Sc": 3.78, "Ge–Ge": 3.78}, "lowest_mixture_of_other_formulas": [{"formula": "Cu5Ge2Se7", "space_group": "C2", "share_of_atoms": 0.467, "formation_energy_eV_per_atom": -0.311, "structure_is_by_analogy": true}, {"formula": "Sc2Se3", "space_group": "Fddd", "share_of_atoms": 0.417, "formation_energy_eV_per_atom": -1.97, "structure_is_from": "the Materials Project"}, {"formula": "Ge", "share_of_atoms": 0.092}, {"formula": "GeSe2", "space_group": "P2_1/c", "share_of_atoms": 0.025, "formation_energy_eV_per_atom": -0.317, "structure_is_from": "the Materials Project"}], "energy_above_that_mixture_meV_per_atom": 140}, "notes_on_the_results": {"notes": ["DFT reaches this structure both by itself and after a learned potential has taken the relaxation's first steps. No distortion of lower symmetry was looked for, except any that an order of spins or orbitals brings, so the crystal may be unstable against one.", "With a gap as narrow as this crystal's, r²SCAN can put the wrong valley lowest, as it does in Ge.", "The crystal's relaxation moved far from the starting structure.", "Through its 4 Se, Cu shares edges with 4 Sc and 2 Ge, and corners with 2 Cu (Cu–Se–Cu 102°). Through its 6 Se, Sc shares edges with 4 Cu, 2 Sc and 2 Ge, and corners with 2 Sc (Sc–Se–Sc 137°) and 4 Ge. Through its 4 Se, Ge shares edges with 2 Cu, 2 Sc and 2 Ge, and corners with 4 Sc.", "The strongest bonds, judged by their lengths, form layers, and the shortest contact between those is Se–Se at 3.74 Å.", "The formation energy is relative to fcc Cu, hcp Sc (ferromagnetic in r²SCAN, unlike the real metal; the moments lower that metal by about 40 meV per Sc atom), diamond Ge and trigonal Se.", "No moments survive from a start with parallel spins.", "The band gap is indirect, from the zone-boundary point k = (0, 1, 0) to a point near k = (0.26, 1, 0). The least direct gap lies at the zone-boundary point k = (0, 1, 0). Here k is in the reciprocal axes of the conventional cell."]}, "run_times": {"relaxation_and_ground_state": ["The learned potential PET-MAD, first guess at the structure, which DFT may not use (12 atoms): 13 s on 4 vCPUs (AMD EPYC).", "r²SCAN single point, 6 runs (12 atoms): from 12 s (81 k-points, light settings) to 28 s (192 k-points) on 4 vCPUs (AMD EPYC), summing to 1.9 min.", "r²SCAN relaxation, 2 runs (12 atoms): 11 s (160 k-points, 2 steps) and 21 s (96 k-points, 10 steps) on 16 vCPUs (AMD EPYC).", "r²SCAN relaxation (12 atoms, 48 k-points, 9 steps): 24 s on 4 vCPUs (AMD EPYC).", "r²SCAN single point with band energies (12 atoms, 96 k-points, bands at 100 k-points): 13 s on 16 vCPUs (AMD EPYC).", "r²SCAN single point with band energies, 2 runs (12 atoms, 96 k-points): 15 s (bands at 18 k-points) and 16 s (bands at 10 k-points) on 4 vCPUs (AMD EPYC).", "Together these used 24 vCPU-minutes."]}}